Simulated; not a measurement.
{"formula": "Mg2Cu6As5", "space_group": "I4/mmm", "property": "optical response and colour of a metal", "method": {"name": "r²SCAN", "program": "dft", "known_error": "In our tests on 21 metals, its reflectance near 633 nm missed the measured one by 4 percentage points in the median, but by 19 to 28 in copper, TiN and AuAl₂, and in an earlier test by 38 in VN."}, "notes": ["The spectrum is that of independent particles, without local fields or spin–orbit coupling. The free electrons' damping isn't calculated, but taken as 0.1 eV. The transitions between bands are smeared by 0.1 eV, and their lifetimes, which would smooth peaks and dips, are left out.", "r²SCAN puts the filled d bands of Cu too high, so any transitions from them begin too low, in a true metal by some tenths of an eV.", "The lowest plasmon is taken as the first energy at which ε₁ rises through zero with an ε₂ under 2, or under 5 if that zero is sharp. The strongest peak of energy loss can lie far higher. Over 8 eV ε₁ often grazes zero, so the plasmon can be many eV wide, and another zero could have counted. Its energy hasn't been tested against measurement."], "values": {"unscreened_plasma_energy_of_free_electrons_eV": 4.98, "least_unscreened_plasma_energy_over_polarisations_eV": 4.86, "polarisation_of_plasmon_and_onset": "none, as they are those of the mean ε", "lowest_plasmon_eV": 16.38, "interband_onset_eV": null, "reflectance_percent": {"450 nm": 43, "550 nm": 44, "633 nm": 48, "650 nm": 49}, "permittivity_at_633_nm": {"ε1": -6.8, "ε2": 8.8}, "dip_in_reflectance": {"wavelength_nm": 410, "reflectance_percent": 41}, "interband_ε2": {"0.5 eV": 54, "0.75 eV": 53, "1 eV": 39, "1.25 eV": 32, "1.5 eV": 18, "2 eV": 8.1, "3 eV": 9.5, "5 eV": 9.1}, "plasmonic_quality_−ε1/ε2_at_633_nm": 0.78, "colour_CIELAB": {"L*": 73, "a*": 3, "b*": 3, "C*": 4}, "sunlight_absorbed_by_an_opaque_piece_percent": 41, "daylight_through_a_10_nm_film_percent": 42, "width_of_hyperbolic_range_eV": 0.0, "absorption_of_a_small_sphere_in_water_um2_per_um3": {"400 to 700 nm": 18, "700 to 1350 nm": 8.3}, "mean_interband_ε2_from_800_to_2500_nm": 39}, "structure": {"cell": {"a": 3.823, "c": 29.284}, "sites": [["Mg", "4e", 0, 0, 0.152], ["Cu", "4d", 0, 0.5, 0.25], ["Cu", "8g", 0, 0.5, 0.0532], ["As", "2a", 0, 0, 0], ["As", "4e", 0, 0, 0.3022], ["As", "4e", 0, 0, 0.3952]], "relaxed_in": "r²SCAN", "starting_structure": "a guess, made by putting other elements into a structure that a learned potential had relaxed, and scaling its cell"}, "ground_state": {"method": "r²SCAN", "program": "dft", "energy_above_hull_meV_per_atom": 160, "magnetic_order": "none"}, "notes_on_the_results": {"notes": ["A reflectance is a flat surface's at normal incidence, and the colour is that of its mirror reflection in daylight. They and ε are means over polarisations. The film is free-standing, and the sunlight is AM1.5G. The sphere is far smaller than the wavelength, and a value for a range is a mean over photon energy. The dip is the lowest clear local minimum from 390 to 750 nm, and its place is only rough.", "The crystal is so anisotropic that the film is calculated from the whole tensor of ε, and not from its mean. The film's value is the daylight that passes through flat grains which are much wider than the wavelength, averaged over all their orientations, for unpolarised light that falls face on. A single crystal 10 nm thick would pass 39 to 52%, depending on its orientation. A film whose grains are far smaller than its thickness would pass 41%, by Bruggeman's effective medium. We haven't tested either model of the grains against a measured film, and grains of a size between them can give a value outside both.", "The free electrons' plasma energy is 4.98 eV (5.0 across c and 4.9 along c). The mean ε₁ first rises through zero at 2.37 eV, but with an ε₂ of 7.9 that is too damped to count as a plasmon. The lowest zero that is sharp, or has little loss, is the plasmon at 16.38 eV.", "Up to 8 eV, the mean ε₂ of the transitions between bands has a local peak of 13 at 3.6 eV. It is already over 1 at 0.3 eV, the lowest energy that is looked at, so no onset is given. A clear window, in which it stays under 1 just above the plasmon, is looked for only where the plasmon lies under 5 eV.", "At 633 nm, by axis, ε is 1.2 + 6.2i across c and −23 + 14i along c. Depending on the polarisation, it reflects 31% across c and 82% along c, a contrast of 51 points.", "Between 0.5 and 5 eV, a small sphere of it in water absorbs with its most prominent peak at 1.80 eV, where its cross-section for each volume is 19 μm² per μm³ and ε is −1.6 + 6.6i for the polarisation that absorbs most. By 5 eV that cross-section has risen further, to 59. The sphere's plasmon needs ε₁ near −3.5 and a small ε₂.", "From 1.89 eV to 4.71 eV, ε₁ is negative for one polarisation and positive for another, and that is the widest of several such stretches. But to count as hyperbolic it has to be larger in size than ε₂ in both, and no such range is 0.05 eV wide. Within that stretch it comes nearest at 2.44 eV, where ε is 5.8 + 7.4i across c and −9.3 + 9.5i along c."]}, "run_times": {"this_property": ["r²SCAN single point with independent-particle optics (13 atoms, 256 k-points, 128-point k-mesh for the optics, 171 bands, k·p interpolation between the k-points): 2.7 min on 4 vCPUs (Intel Xeon)."]}}